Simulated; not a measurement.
{"formula": "CsAmSe2", "space_group": "R-3m", "property": "band gap", "method": {"name": "HSE06, without phonons or spin–orbit coupling", "program": "our DFT code", "known_error": "We have no test on such magnets, and in our tests on four magnetic dioxides of actinides HSE06 missed the measured gap by 0.3 eV on average."}, "notes": ["The least direct gap is taken within one spin.", "With americium this gap may depend on the code: in our one test, of its diiodide, VASP's was 0.4 eV narrower than our DFT code's.", "HSE06's band edges were sought on its k-mesh, at points where the ground state's bands lie at or near their edges, and where its own levels pointed to a narrower gap. So a place that symmetry doesn't fix is usually taken from those bands, and is only rough.", "HSE06 with spin–orbit coupling isn't set up here for magnets.", "Spin–orbit coupling, which is left out, splits a partly filled f shell, and may change this gap markedly.", "Coordinates of k are in the reciprocal axes of the conventional cell.", "The remaining notes are on the crystal's structure and ground state.", "Nearly all the compounds of Am from which the hull is built are copies of like elements' compounds, so a missing competing phase is likelier than usual.", "A partly filled 5f shell has several states in r²SCAN, and a calculation can end in one that is up to 0.1 eV per atom above the lowest, with another gap and another ranking of the magnetic orders. In our tests against measurement, r²SCAN bound trivalent americium too weakly, by about 0.8 eV for each Am atom, and tetravalent by 0.4. So it can make americium divalent where it really isn't.", "The ground state's moments on americium are the spins alone, without the orbital moments that spin–orbit coupling brings. In trivalent americium, the usual kind, the orbital moment cancels the spin, so americium may really have no moment.", "r²SCAN puts the filled 5f levels of americium too high and the empty ones too low, which can close a gap, and then makes its magnetic order unreliable.", "r²SCAN+rVV10 can give a metal moments that are too large, or that the real one lacks, and can choose the wrong order."], "caution": "The crystal's structure or ground state is in some doubt; see the notes after the results.", "structure": {"cell": {"a": 4.347, "c": 24.666}, "sites": [["Cs", "3a", 0, 0, 0], ["Am", "3b", 0, 0, 0.5], ["Se", "6c", 0, 0, 0.2286]], "relaxed_in": "r²SCAN+rVV10", "starting_structure": "a guess, made by putting other elements into another crystal's structure, with its cell estimated from like compounds, by learned potentials and a fit to DFT's volumes"}, "values": {"band_gap_eV": 1.04, "gap_type": "indirect", "valence_top_at": "Γ", "conduction_bottom_at": "near k = (0.33, 0.33, 0)", "least_direct_gap_eV": 1.66, "least_direct_gap_at": "zone-boundary point k = (0, 0, 1.5)", "band_gap_with_spin_orbit_eV": null}, "ground_state": {"method": "r²SCAN+rVV10", "program": "our DFT code", "energy_above_hull_meV_per_atom": 0, "band_gap_eV": 0.0, "band_gap_with_spin_orbit_eV": 0.0, "magnetic_order": "ferromagnetic", "kind_of_order_is_decided_in_this_method": false}, "notes_on_the_results": {"notes": ["Both edges belong to the majority spin.", "The structure was relaxed as a metal's, since r²SCAN+rVV10 leaves it no gap.", "The remaining notes are on the crystal's structure and ground state.", "The magnetic order is undecided, since the lowest states are too close to rank with confidence."]}, "run_times": {"this_property": ["Our DFT code, HSE06 single point with band energies, 2 runs (4 atoms, 108 k-points, bands at 2 k-points, spin-polarised): 65 s to 1.9 min each on 16 vCPUs.", "Our DFT code, PBEsol+U single point, 2 runs (4 atoms, 25 k-points, spin-polarised): 3 to 15 s each on 4 vCPUs (Intel Xeon).", "Our DFT code, PBEsol+U search for the lowest filling of the orbitals (4 atoms, 25 k-points, spin-polarised, light settings): 31 s on 4 vCPUs (Intel Xeon).", "Together these used 51 vCPU-minutes."]}}